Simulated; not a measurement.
{"material": "amorphous Ta₀.₈Ti₀.₂O₂.₄ on Si", "family": "amorphous insulators on silicon, germanium and other cubic channels", "design": {"channel": "Si", "host": "Ta", "guest": "Ti", "share": 0.2, "nitrogen": 0}, "what": "one periodic stack of amorphous Ta₀.₈Ti₀.₂O₂.₄ and Si(001), with two interfaces", "formula": "Ta24Ti6O88Si88", "method": "A stack is periodic, with two abrupt interfaces on Si(001), and has no native oxide, interlayer, hydrogen or fixed charge. The insulator has just enough extra anions to take the electrons of the faces' cut bonds. The insulator was melted and quenched between the faces by the learned potential PET-MAD, with every mass set to 25 u, under restraints that keep the channel whole, its back bonds free of anions, the anions apart and the film unpolarised. Then r²SCAN relaxed it for up to about eight steps at one k-point, with the channel's inner planes held, and lined up the two sides by the potentials at their atoms. The insulator's edges are medians over 6 cells of the glass alone, which PET-MAD quenched and r²SCAN relaxed. They are from PBE0 with 1/ε∞ of exact exchange, in one snapshot of PET-MAD's zero-point and 300 K vibrations. The channel's edges are HSE06's at r²SCAN's lattice, with the valence edge raised as spin–orbit coupling raises r²SCAN's. The code is our DFT code, but for the channel's lattice and spin–orbit shift and the glass's ε∞, which are VASP's.", "check_against_measurements": {"summary": "This method failed its check, against internal photoemission from one group on 12 channels and photoemission from seven groups on silicon. Between channels, a change in the insulator's conduction edge over the channel's valence edge was 0.68 eV off (root mean square), where 0.5 was allowed and predicting no change gives 0.70. A change of insulator was 0.69 eV off for electrons, against 0.64, and 0.87 for holes, against 0.92. Without silica, both were about twice as far off as predicting no change. Against internal photoemission, the conduction edges of insulators other than silica lay 0.5 eV too low on silicon, on average, and 0.5 eV too high on germanium. Barriers for holes were 0.7 eV too high on average, and Al₂O₃'s and HfO₂'s on silicon 0.9 to 2.3 eV too high. Nine of the alloy channels weren't compared, SiGe among them. The channel's gap, which the barrier for electrons subtracts, is unchecked, as are the density, the permittivity and the bonds.", "properties": {}}, "caveats": ["The potential feels no long-range field, and it sets where the ions near the interface end up, and so the interface's dipole. Melting eight pairs again in r²SCAN moved their mean barriers by up to 0.7 eV, and the standard errors leave that out.", "A stack has a gap if r²SCAN gives it over 0.3 eV at its one k-point. The others are averaged in, and the mean is unsound if they are the majority.", "By our own rule, a cell is partly crystallised if its cations' strongest Bragg peak is over half a perfect crystal's. Glassy ones have 0.15 to 0.4 of it, and some lie between.", "The hybrid's gaps of these glasses can miss those of real films by about 2 eV either way. Silica's is 9.9 eV against a measured 8.9 (Afanas'ev and Stesmans, 2000)."], "against_photoemission": "This very pair wasn't compared. In the check's Ta₂O₅ on Si, the barrier for holes is 0.53 eV above one group's measured value. This design may miss by another amount.", "this_stack": {"electron_barrier_ev": -0.049, "hole_barrier_ev": 4.375, "r2scan_gap_at_one_k_point_ev": 0.389}, "mean_of_all_stacks": {"electron_barrier_ev": 0.523, "hole_barrier_ev": 3.8, "percent_with_a_gap": 90.0}, "partly_crystallised": false, "strongest_bragg_peak_of_the_cations": 0.237, "mean_atom_of_the_channel_faces": {"bonds_to_insulator_anions": 2.062, "bonds_to_insulator_cations": 0.0, "bonds_along_the_face": 0.0, "share_with_under_four_bonds": 0.0}, "largest_force_left_ev_angstrom": 0.081, "quench_ps": 13.8, "structure_from_learned_potential": {"lattice_angstrom": [[10.88, 0.0, 0.0], [0.0, 10.88, 0.0], [0.0, 0.0, 32.077]], "sites_fractional": [["Si", 0.9759, 0.992, 0.422], ["Si", 0.2635, 0.2794, 0.4296], ["Si", 0.0248, 0.5323, 0.4205], ["Si", 0.2369, 0.7322, 0.4266], ["Si", 0.5315, 0.0297, 0.4201], ["Si", 0.7353, 0.2389, 0.4246], ["Si", 0.4773, 0.477, 0.4207], ["Si", 0.7665, 0.7917, 0.4207], ["Si", 0.1289, 0.3809, 0.382], ["Si", 0.37, 0.132, 0.3859], ["Si", 0.1278, 0.8786, 0.3849], ["Si", 0.3749, 0.6284, 0.3818], ["Si", 0.6255, 0.3747, 0.3809], ["Si", 0.8738, 0.1332, 0.3799], ["Si", 0.6284, 0.8878, 0.376], ["Si", 0.8732, 0.6359, 0.3824], ["Si", 0.004, 0.2549, 0.3396], ["Si", 0.2516, 0.0025, 0.3416], ["Si", 0.0032, 0.7556, 0.3398], ["Si", 0.2529, 0.5026, 0.3387], ["Si", 0.4978, 0.249, 0.3398], ["Si", 0.7561, 0.008, 0.3361], ["Si", 0.5012, 0.7517, 0.3393], ["Si", 0.7514, 0.5037, 0.3403], ["Si", 0.125, 0.125, 0.2968], ["Si", 0.375, 0.375, 0.2968], ["Si", 0.125, 0.625, 0.2968], ["Si", 0.375, 0.875, 0.2968], ["Si", 0.625, 0.125, 0.2968], ["Si", 0.875, 0.375, 0.2968], ["Si", 0.625, 0.625, 0.2968], ["Si", 0.875, 0.875, 0.2968], ["Si", 0.0, 0.0, 0.2544], ["Si", 0.25, 0.25, 0.2544], ["Si", 0.0, 0.5, 0.2544], ["Si", 0.25, 0.75, 0.2544], ["Si", 0.5, 0.0, 0.2544], ["Si", 0.75, 0.25, 0.2544], ["Si", 0.5, 0.5, 0.2544], ["Si", 0.75, 0.75, 0.2544], ["Si", 0.125, 0.375, 0.212], ["Si", 0.375, 0.125, 0.212], ["Si", 0.125, 0.875, 0.212], ["Si", 0.375, 0.625, 0.212], ["Si", 0.625, 0.375, 0.212], ["Si", 0.875, 0.125, 0.212], ["Si", 0.625, 0.875, 0.212], ["Si", 0.875, 0.625, 0.212], ["Si", 0.0, 0.25, 0.1696], ["Si", 0.25, 0.0, 0.1696], ["Si", 0.0, 0.75, 0.1696], ["Si", 0.25, 0.5, 0.1696], ["Si", 0.5, 0.25, 0.1696], ["Si", 0.75, 0.0, 0.1696], ["Si", 0.5, 0.75, 0.1696], ["Si", 0.75, 0.5, 0.1696], ["Si", 0.125, 0.125, 0.1272], ["Si", 0.375, 0.375, 0.1272], ["Si", 0.125, 0.625, 0.1272], ["Si", 0.375, 0.875, 0.1272], ["Si", 0.625, 0.125, 0.1272], ["Si", 0.875, 0.375, 0.1272], ["Si", 0.625, 0.625, 0.1272], ["Si", 0.875, 0.875, 0.1272], ["Si", 0.9958, 0.0009, 0.0839], ["Si", 0.2486, 0.2498, 0.0821], ["Si", 0.9963, 0.4966, 0.0841], ["Si", 0.2467, 0.7558, 0.0861], ["Si", 0.4925, 0.0022, 0.0843], ["Si", 0.753, 0.2472, 0.0825], ["Si", 0.4998, 0.4953, 0.0855], ["Si", 0.7505, 0.7509, 0.085], ["Si", 0.1126, 0.3678, 0.0395], ["Si", 0.3657, 0.1169, 0.0374], ["Si", 0.1171, 0.8706, 0.0421], ["Si", 0.3724, 0.6266, 0.0477], ["Si", 0.6177, 0.3686, 0.0409], ["Si", 0.8789, 0.1232, 0.0384], ["Si", 0.6186, 0.8736, 0.0449], ["Si", 0.8695, 0.6208, 0.0421], ["Si", 0.0354, 0.2288, 0.9828], ["Si", 0.2183, 0.0023, 0.9951], ["Si", 0.0101, 0.7277, 0.9994], ["Si", 0.2222, 0.5306, 0.008], ["Si", 0.5174, 0.2191, 0.9972], ["Si", 0.7231, 0.0097, 0.0006], ["Si", 0.5136, 0.726, 0.0043], ["Si", 0.7191, 0.5197, 0.0011], ["O", 0.8975, 0.3847, 0.8784], ["Ti", 0.2537, 0.8635, 0.5172], ["Ti", 0.8491, 0.9369, 0.5564], ["O", 0.6846, 0.2086, 0.7711], ["Ta", 0.5902, 0.8606, 0.5039], ["O", 0.4474, 0.4963, 0.5465], ["O", 0.6966, 0.8847, 0.7249], ["O", 0.4738, 0.116, 0.8699], ["O", 0.6545, 0.0941, 0.7015], ["O", 0.3577, 0.0019, 0.6355], ["O", 0.0162, 0.0727, 0.4619], ["Ta", 0.5882, 0.5422, 0.5185], ["O", 0.7423, 0.9247, 0.9597], ["O", 0.6797, 0.2359, 0.8978], ["O", 0.2012, 0.6098, 0.5577], ["Ta", 0.0491, 0.6667, 0.8672], ["Ta", 0.2368, 0.2234, 0.7208], ["O", 0.7003, 0.9662, 0.5273], ["O", 0.2212, 0.1846, 0.6597], ["O", 0.1359, 0.3186, 0.7586], ["O", 0.5038, 0.3143, 0.8284], ["O", 0.3743, 0.3802, 0.4387], ["O", 0.5355, 0.6217, 0.8235], ["O", 0.2624, 0.9326, 0.9523], ["O", 0.9559, 0.5352, 0.5379], ["Ta", 0.2253, 0.4133, 0.9201], ["O", 0.8834, 0.7816, 0.546], ["O", 0.4153, 0.8715, 0.8752], ["O", 0.8102, 0.7067, 0.6639], ["O", 0.7261, 0.4511, 0.5281], ["O", 0.1433, 0.8494, 0.7629], ["O", 0.2273, 0.589, 0.6397], ["O", 0.3061, 0.7786, 0.4687], ["Ta", 0.5325, 0.2914, 0.7743], ["O", 0.5669, 0.4503, 0.8942], ["O", 0.8794, 0.7038, 0.7649], ["O", 0.2, 0.2396, 0.4733], ["O", 0.9448, 0.7828, 0.9587], ["O", 0.0089, 0.7992, 0.8279], ["O", 0.0668, 0.5588, 0.8156], ["Ta", 0.3658, 0.3383, 0.6435], ["O", 0.4062, 0.6009, 0.7102], ["O", 0.2449, 0.9009, 0.581], ["Ta", 0.8097, 0.333, 0.92], ["Ta", 0.977, 0.849, 0.7739], ["O", 0.5655, 0.9291, 0.6259], ["O", 0.7898, 0.2966, 0.4668], ["O", 0.4813, 0.2044, 0.647], ["O", 0.8277, 0.9077, 0.8789], ["O", 0.122, 0.3055, 0.9461], ["O", 0.6315, 0.1334, 0.4352], ["O", 0.4364, 0.9791, 0.7131], ["O", 0.4407, 0.8772, 0.5388], ["O", 0.6324, 0.6523, 0.739], ["O", 0.6172, 0.6255, 0.9883], ["O", 0.2729, 0.3777, 0.5968], ["Ta", 0.1947, 0.0461, 0.6167], ["O", 0.6532, 0.7163, 0.9026], ["O", 0.6268, 0.1199, 0.9874], ["O", 0.3472, 0.9986, 0.7985], ["O", 0.4575, 0.4733, 0.6325], ["Ta", 0.5212, 0.0431, 0.6669], ["O", 0.3013, 0.4821, 0.9668], ["Ta", 0.3307, 0.5523, 0.5898], ["Ti", 0.8851, 0.3975, 0.5033], ["O", 0.2016, 0.0611, 0.7318], ["O", 0.1294, 0.5213, 0.891], ["O", 0.1304, 0.6286, 0.4368], ["O", 0.9713, 0.0305, 0.5409], ["O", 0.9006, 0.6637, 0.891], ["O", 0.9573, 0.4712, 0.4598], ["O", 0.0206, 0.7225, 0.6136], ["Ta", 0.0928, 0.1402, 0.5107], ["O", 0.0638, 0.9652, 0.6416], ["O", 0.1234, 0.6298, 0.987], ["O", 0.1279, 0.5857, 0.7286], ["O", 0.8721, 0.9945, 0.7741], ["O", 0.7733, 0.4663, 0.957], ["O", 0.834, 0.9279, 0.615], ["Ta", 0.3051, 0.912, 0.7475], ["O", 0.1119, 0.1003, 0.9813], ["O", 0.2608, 0.8152, 0.6934], ["O", 0.6818, 0.7702, 0.4624], ["O", 0.5452, 0.4442, 0.7537], ["Ta", 0.8012, 0.8057, 0.9193], ["O", 0.6026, 0.9848, 0.7991], ["Ti", 0.4668, 0.9874, 0.8371], ["O", 0.3828, 0.6361, 0.8997], ["Ta", 0.77, 0.7344, 0.7196], ["O", 0.3972, 0.7712, 0.7679], ["O", 0.547, 0.5338, 0.4624], ["O", 0.9411, 0.8506, 0.7082], ["Ta", 0.3284, 0.7994, 0.9183], ["O", 0.1668, 0.1418, 0.5703], ["Ta", 0.1604, 0.488, 0.775], ["Ti", 0.5409, 0.6102, 0.8819], ["O", 0.2233, 0.0118, 0.5021], ["O", 0.3311, 0.3323, 0.8852], ["O", 0.4735, 0.2642, 0.9507], ["Ta", 0.5095, 0.281, 0.8922], ["O", 0.3948, 0.2195, 0.7455], ["O", 0.9894, 0.2794, 0.5208], ["O", 0.6083, 0.7033, 0.5348], ["O", 0.8746, 0.8871, 0.4358], ["Ta", 0.2564, 0.6467, 0.692], ["Ta", 0.9383, 0.8352, 0.6478], ["Ta", 0.0297, 0.6768, 0.5541], ["O", 0.1038, 0.7876, 0.5161], ["Ta", 0.4822, 0.6161, 0.7681], ["O", 0.9095, 0.2321, 0.9538], ["Ta", 0.7088, 0.0357, 0.7576], ["Ti", 0.417, 0.8704, 0.5969], ["O", 0.1673, 0.7637, 0.8958], ["O", 0.3212, 0.5174, 0.7856], ["O", 0.4119, 0.7094, 0.6032], ["O", 0.2877, 0.3825, 0.6939], ["O", 0.4408, 0.7774, 0.9639], ["O", 0.5057, 0.9514, 0.4628]]}, "structure_after_r2scan": {"lattice_angstrom": [[10.88, 0.0, 0.0], [0.0, 10.88, 0.0], [0.0, 0.0, 32.077]], "sites_fractional": [["Si", 0.9789, 0.9895, 0.4217], ["Si", 0.2676, 0.277, 0.4297], ["Si", 0.0265, 0.531, 0.4211], ["Si", 0.2372, 0.7291, 0.4253], ["Si", 0.5353, 0.0278, 0.4211], ["Si", 0.7372, 0.2355, 0.4244], ["Si", 0.478, 0.4742, 0.4205], ["Si", 0.7716, 0.791, 0.4206], ["Si", 0.1294, 0.3782, 0.3832], ["Si", 0.3726, 0.1289, 0.3868], ["Si", 0.1293, 0.8772, 0.3847], ["Si", 0.3765, 0.6259, 0.3818], ["Si", 0.6272, 0.3731, 0.3815], ["Si", 0.8757, 0.131, 0.3803], ["Si", 0.6298, 0.8857, 0.377], ["Si", 0.8747, 0.6335, 0.383], ["Si", 0.0042, 0.2543, 0.3396], ["Si", 0.2524, 0.0023, 0.3413], ["Si", 0.0028, 0.7547, 0.3398], ["Si", 0.252, 0.5009, 0.3388], ["Si", 0.4984, 0.2481, 0.34], ["Si", 0.7558, 0.0071, 0.3364], ["Si", 0.5015, 0.7513, 0.3392], ["Si", 0.7515, 0.5031, 0.3403], ["Si", 0.125, 0.125, 0.2968], ["Si", 0.375, 0.375, 0.2968], ["Si", 0.125, 0.625, 0.2968], ["Si", 0.375, 0.875, 0.2968], ["Si", 0.625, 0.125, 0.2968], ["Si", 0.875, 0.375, 0.2968], ["Si", 0.625, 0.625, 0.2968], ["Si", 0.875, 0.875, 0.2968], ["Si", 0.0, 0.0, 0.2544], ["Si", 0.25, 0.25, 0.2544], ["Si", 0.0, 0.5, 0.2544], ["Si", 0.25, 0.75, 0.2544], ["Si", 0.5, 0.0, 0.2544], ["Si", 0.75, 0.25, 0.2544], ["Si", 0.5, 0.5, 0.2544], ["Si", 0.75, 0.75, 0.2544], ["Si", 0.125, 0.375, 0.212], ["Si", 0.375, 0.125, 0.212], ["Si", 0.125, 0.875, 0.212], ["Si", 0.375, 0.625, 0.212], ["Si", 0.625, 0.375, 0.212], ["Si", 0.875, 0.125, 0.212], ["Si", 0.625, 0.875, 0.212], ["Si", 0.875, 0.625, 0.212], ["Si", 0.0, 0.25, 0.1696], ["Si", 0.25, 0.0, 0.1696], ["Si", 0.0, 0.75, 0.1696], ["Si", 0.25, 0.5, 0.1696], ["Si", 0.5, 0.25, 0.1696], ["Si", 0.75, 0.0, 0.1696], ["Si", 0.5, 0.75, 0.1696], ["Si", 0.75, 0.5, 0.1696], ["Si", 0.125, 0.125, 0.1272], ["Si", 0.375, 0.375, 0.1272], ["Si", 0.125, 0.625, 0.1272], ["Si", 0.375, 0.875, 0.1272], ["Si", 0.625, 0.125, 0.1272], ["Si", 0.875, 0.375, 0.1272], ["Si", 0.625, 0.625, 0.1272], ["Si", 0.875, 0.875, 0.1272], ["Si", 0.9968, 0.0014, 0.0838], ["Si", 0.2499, 0.2492, 0.0823], ["Si", 0.9994, 0.4946, 0.0842], ["Si", 0.2496, 0.7536, 0.0868], ["Si", 0.4941, 0.0011, 0.0845], ["Si", 0.7557, 0.2452, 0.0824], ["Si", 0.5022, 0.4936, 0.0857], ["Si", 0.752, 0.7501, 0.0857], ["Si", 0.1185, 0.3687, 0.0389], ["Si", 0.3678, 0.117, 0.0374], ["Si", 0.1228, 0.8711, 0.0435], ["Si", 0.3768, 0.6266, 0.0482], ["Si", 0.6224, 0.3686, 0.0408], ["Si", 0.8843, 0.1251, 0.0365], ["Si", 0.6232, 0.8747, 0.0455], ["Si", 0.8738, 0.6222, 0.0433], ["Si", 0.0377, 0.2249, 0.986], ["Si", 0.2218, 0.0003, 0.9958], ["Si", 0.017, 0.7294, 0.0021], ["Si", 0.228, 0.5318, 0.0087], ["Si", 0.5213, 0.2185, 0.9984], ["Si", 0.7269, 0.0095, 0.0013], ["Si", 0.5205, 0.7257, 0.0064], ["Si", 0.7257, 0.5213, 0.0026], ["O", 0.8895, 0.3932, 0.8766], ["Ti", 0.2609, 0.8535, 0.5172], ["Ti", 0.856, 0.9296, 0.5568], ["O", 0.7124, 0.205, 0.7618], ["Ta", 0.5964, 0.8534, 0.5039], ["O", 0.4559, 0.486, 0.547], ["O", 0.7041, 0.8603, 0.7389], ["O", 0.4687, 0.1235, 0.8682], ["O", 0.6853, 0.0534, 0.6991], ["O", 0.3802, 0.9991, 0.6317], ["O", 0.0231, 0.0689, 0.4621], ["Ta", 0.5946, 0.5354, 0.5179], ["O", 0.7487, 0.9261, 0.9596], ["O", 0.687, 0.2259, 0.903], ["O", 0.2066, 0.5909, 0.561], ["Ta", 0.0664, 0.6565, 0.8692], ["Ta", 0.2619, 0.2118, 0.7237], ["O", 0.7038, 0.9576, 0.5297], ["O", 0.2478, 0.1726, 0.6619], ["O", 0.1584, 0.3108, 0.7586], ["O", 0.5535, 0.3099, 0.8303], ["O", 0.3764, 0.3786, 0.4404], ["O", 0.5571, 0.6132, 0.8225], ["O", 0.2705, 0.931, 0.9527], ["O", 0.9618, 0.5256, 0.5424], ["Ta", 0.2388, 0.4031, 0.9219], ["O", 0.8914, 0.7724, 0.5497], ["O", 0.4363, 0.8785, 0.8777], ["O", 0.8145, 0.7135, 0.6638], ["O", 0.7325, 0.4454, 0.5279], ["O", 0.1602, 0.8363, 0.7621], ["O", 0.2381, 0.5585, 0.642], ["O", 0.3071, 0.7764, 0.4677], ["Ta", 0.5596, 0.2776, 0.7758], ["O", 0.5939, 0.4477, 0.8977], ["O", 0.9067, 0.6891, 0.7627], ["O", 0.2073, 0.234, 0.4743], ["O", 0.956, 0.7891, 0.961], ["O", 0.0231, 0.7871, 0.8277], ["O", 0.0901, 0.549, 0.8172], ["Ta", 0.3949, 0.3187, 0.6443], ["O", 0.4259, 0.5904, 0.7088], ["O", 0.2523, 0.8901, 0.5831], ["Ta", 0.8122, 0.3409, 0.9205], ["Ta", 0.9942, 0.839, 0.7743], ["O", 0.5772, 0.9001, 0.6266], ["O", 0.7975, 0.2912, 0.4666], ["O", 0.5173, 0.1909, 0.6486], ["O", 0.8525, 0.9089, 0.8805], ["O", 0.1438, 0.2908, 0.9482], ["O", 0.6334, 0.1319, 0.4374], ["O", 0.4524, 0.9716, 0.712], ["O", 0.4439, 0.8636, 0.5396], ["O", 0.6565, 0.6257, 0.7388], ["O", 0.6229, 0.626, 0.9895], ["O", 0.2937, 0.3561, 0.5986], ["Ta", 0.2099, 0.0375, 0.6173], ["O", 0.6718, 0.7163, 0.9017], ["O", 0.6282, 0.1176, 0.9877], ["O", 0.3587, 0.9784, 0.7988], ["O", 0.4762, 0.4594, 0.6327], ["Ta", 0.5435, 0.0235, 0.6655], ["O", 0.3075, 0.4877, 0.9665], ["Ta", 0.3393, 0.5312, 0.5904], ["Ti", 0.8896, 0.3897, 0.5033], ["O", 0.2209, 0.0492, 0.7328], ["O", 0.1342, 0.5104, 0.8953], ["O", 0.1312, 0.6278, 0.438], ["O", 0.9779, 0.0206, 0.5404], ["O", 0.9201, 0.6644, 0.8939], ["O", 0.962, 0.4731, 0.4623], ["O", 0.0329, 0.7157, 0.6174], ["Ta", 0.1, 0.1347, 0.5102], ["O", 0.0784, 0.9608, 0.644], ["O", 0.1284, 0.6314, 0.9887], ["O", 0.1544, 0.5766, 0.7298], ["O", 0.8926, 0.9878, 0.7768], ["O", 0.7854, 0.4739, 0.9587], ["O", 0.8462, 0.9323, 0.6157], ["Ta", 0.3219, 0.8997, 0.7465], ["O", 0.1111, 0.0925, 0.9821], ["O", 0.2789, 0.805, 0.6921], ["O", 0.6909, 0.7656, 0.4636], ["O", 0.5528, 0.4279, 0.7531], ["Ta", 0.8182, 0.8095, 0.9209], ["O", 0.6157, 0.0096, 0.801], ["Ti", 0.4774, 0.9915, 0.8378], ["O", 0.4093, 0.6409, 0.8993], ["Ta", 0.7861, 0.7225, 0.721], ["O", 0.4187, 0.7588, 0.7654], ["O", 0.5494, 0.5321, 0.4622], ["O", 0.9465, 0.8503, 0.7086], ["Ta", 0.3449, 0.8022, 0.9193], ["O", 0.1734, 0.1317, 0.5717], ["Ta", 0.1828, 0.4791, 0.7764], ["Ti", 0.563, 0.6073, 0.8821], ["O", 0.2283, 0.0027, 0.5038], ["O", 0.3525, 0.3444, 0.8835], ["O", 0.4751, 0.2648, 0.9514], ["Ta", 0.5238, 0.2819, 0.8938], ["O", 0.4123, 0.2031, 0.754], ["O", 0.9946, 0.2715, 0.522], ["O", 0.6113, 0.6961, 0.5352], ["O", 0.8774, 0.8871, 0.4374], ["Ta", 0.2762, 0.6351, 0.6908], ["Ta", 0.9477, 0.8357, 0.6482], ["Ta", 0.0367, 0.6659, 0.5578], ["O", 0.1135, 0.7733, 0.5195], ["Ta", 0.5023, 0.6019, 0.7677], ["O", 0.9222, 0.2476, 0.9527], ["Ta", 0.7311, 0.0277, 0.7584], ["Ti", 0.4246, 0.8537, 0.5974], ["O", 0.1866, 0.7555, 0.8951], ["O", 0.3428, 0.5109, 0.7874], ["O", 0.4104, 0.6933, 0.6066], ["O", 0.33, 0.3616, 0.6968], ["O", 0.4518, 0.779, 0.9649], ["O", 0.5108, 0.9486, 0.4645]]}, "definitions": "The barrier for holes is the channel's valence edge less the insulator's, and that for electrons is the insulator's conduction edge less the channel's. By our own rule, the glass's valence edge passes over one filled level for every 20 anions, which in oxides usually puts it 0.2 to 0.7 eV under the highest, and with nitrogen can put it further. Its conduction edge passes over up to as many empty levels that are spread over fewer than ten atoms.", "run_times": ["r²SCAN and HSE06 on the channel's crystal in our DFT code (8 atoms): 26 s on 16 vCPUs (Intel Xeon).", "melt, quench and vibrations of the glass with PET-MAD, 6 runs (102 atoms): 1,696 to 1,771 s each on 4 vCPUs (AMD EPYC).", "r²SCAN relaxation of the glass in our DFT code, 6 runs (102 atoms): 335 to 1,285 s each on 16 vCPUs (AMD EPYC, Intel Xeon).", "levels of the glass in our DFT code, once with HSE06 and twice with dielectric-dependent PBE0, 6 runs (102 atoms): 290 to 463 s each on 16 vCPUs (AMD EPYC, Intel Xeon).", "melt and quench of the insulator on the channel with PET-MAD, 10 runs (206 atoms): 514 to 910 s each on 16 vCPUs (AMD EPYC, Intel Xeon).", "r²SCAN relaxation of the stack in our DFT code, 10 runs (206 atoms): 145 to 740 s each on 16 vCPUs (AMD EPYC, Intel Xeon)."]}